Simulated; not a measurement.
{"formula": "Ba2SrTeO6", "space_group": "Fm-3m", "property": "electric field gradients and quadrupole couplings", "method": {"name": "r²SCAN", "program": "dft", "known_error": "In our tests on 74 crystals, 83 quadrupole couplings of various elements lay typically 10% from the measured ones, and within 25% four times in five, though small ones can be far off."}, "notes": ["The gradients are for atoms at rest. Vzz is the tensor's principal value of largest size. A coupling is the size of eQVzz/h, for the isotope's tabulated quadrupole moment Q (Stone, IAEA, INDC(NDS)-0833, 2021).", "Spin–orbit coupling is left out, which can move the gradients at and beside Te. In our tests it moved some heavy elements' by next to nothing, and Bi's in Bi₂Se₃ by over half.", "The remaining notes are on the crystal's structure and ground state.", "The gap in r²SCAN is typically 20 to 30% too narrow, by our tests."], "caution": "The crystal's structure or ground state is in some doubt; see the notes after the results.", "structure": {"cell": {"a": 8.605}, "sites": [["Ba", "8c", 0.25, 0.25, 0.25], ["Sr", "4a", 0, 0, 0], ["Te", "4b", 0.5, 0.5, 0.5], ["O", "24e", 0.2761, 0, 0]], "relaxed_in": "r²SCAN", "starting_structure": "a calculated one from the Open Quantum Materials Database"}, "values": {"sites": {"Ba": {"Vzz_1e21_V_per_m2": 0.0}, "Sr": {"Vzz_1e21_V_per_m2": 0.0}, "Te": {"Vzz_1e21_V_per_m2": 0.0}, "O": {"Vzz_1e21_V_per_m2": 8.83, "asymmetry": 0.0, "Vzz_axis": "along ⟨100⟩ (towards a neighbouring Te)", "isotope": "17O", "quadrupole_coupling_size_MHz": 5.47, "highest_NQR_line_MHz": 1.64}}}, "ground_state": {"method": "r²SCAN", "program": "dft", "energy_above_hull_meV_per_atom": 8, "magnetic_order": "none"}, "notes_on_the_results": {"notes": ["Among the atoms of O, Vzz lies along 3 different directions.", "By Löwdin's projections, O's p orbital along the axis of Vzz holds 1.52 electrons, and the two across it 1.76 each on average. These counts move charge from anions to cations, so they compare only between sites with like neighbours, and to about 0.03 electron. In our tests such counts followed large changes of a gradient, but not always those of about 10%.", "The remaining notes are on the crystal's structure and ground state.", "The crystal lies 8 meV per atom above another structure of this formula, one from the Materials Project in space group R-3."]}, "run_times": {"this_property": ["r²SCAN single point with electric field gradients (10 atoms, 6×6×6 k-mesh): 5 s on 4 vCPUs (AMD EPYC).", "r²SCAN single point (10 atoms, 6×6×6 k-mesh): 5 s on 4 vCPUs (AMD EPYC).", "Together these used 40 vCPU-seconds."]}}